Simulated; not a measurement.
{"material": "amorphous Al₇₄Ti₂₆ oxide", "family": "amorphous high-κ oxides", "design": {"base": "Al", "second": "Ti", "second_percent": 26, "third": null, "third_percent": 0, "fourth": null, "fourth_percent": 0, "nitrogen": 0}, "nominal_atomic_percent": {"Al": 28.14, "O": 61.98, "Ti": 9.89}, "method": "One cell of this glass, which learned potentials quenched from the melt and DFT then relaxed. One cell's values scatter about the glass's. Springs kept the hot anions from pairing. So fast a quench leaves more disorder than a real glass has, and the composition may really crystallise or unmix. VASP then calculated the cells in r²SCAN+rVV10 at one k-point, without spin. A cell counts as relaxed if no force is over 0.15 eV/Å. A learned potential proposes how the ions follow a strain or a field, and directions in which it slides are pinned. That can leave one cell's modulus a fifth too high. The moduli are Voigt's averages, an upper bound. Neighbours are counted within 1.32 times the cation's usual distance to its three nearest anions, and their means are over the cations. The mean bond length averages each kind of bond's median. The formation energy is from the elements' crystals and molecules, whose runs had their own cutoff and k-meshes, with no correction. The electrons' responses are plain r²SCAN's. The spectrum is of independent electrons on a finer mesh, with the empty bands raised by HSE06's shift. Tauc's line is fitted where α is 30,000 to 200,000 per cm, and no gap is given where it ends well below the cells' lowest transitions. The index is at 633 nm, from ε∞ in a finite field, with that spectrum's dispersion.", "check_against_measurements": {"summary": "Against measurements on dense films and bulk glasses of oxides and oxynitrides, this method's mean error, and its root-mean-square error in a change, were: density 1% low and 5% (45 cases); Young's modulus 18% low and 21% (29 cases); index 1% high and 3% (34 cases); dielectric constant κ 3% low and 37% (76 cases); Tauc gap 13% low and 23% (31 cases, and 1 with no value). Over amorphous materials of all sorts, they were 1% high and 2% for 50 bond lengths, and 1% high and 13% for 53 coordination numbers. No formation energy or thermal conductivity was compared.", "properties": {"density": {"bar": "met", "least_change_taken_as_resolved": "12%"}, "Young's modulus": {"bar": "missed, with an error in a change of 21% (23% among films), against a bar of 11% and 64% for predicting no change", "least_change_taken_as_resolved": "26%"}, "refractive index": {"bar": "missed, with an error in a change of 4.1% among films, against a bar of 3.5% and 19% for predicting no change", "least_change_taken_as_resolved": "7%"}, "dielectric constant κ": {"bar": "missed, with an error in a change of 37% (45% among films), against a bar of 15% and 90% for predicting no change", "least_change_taken_as_resolved": "57%"}, "Tauc gap": {"bar": "missed, with an error in a change of 23%, against a bar of 9% and 39% for predicting no change", "least_change_taken_as_resolved": "26%"}, "mean bond length": {"bar": "missed, with an error in a change of 2.7% among films, against a bar of 2% and 22% for predicting no change", "least_change_taken_as_resolved": "4%"}, "mean coordination number": {"bar": "missed, with an error in a change of 13% (15% among films), against a bar of 10% and 69% for predicting no change", "least_change_taken_as_resolved": "17%"}}}, "atoms_in_the_cell": {"Al": 28, "O": 62, "Ti": 10}, "density_g_per_cm3": 3.364, "youngs_modulus_gpa": 144.654, "mean_coordination": 4.789, "mean_bond_length_angstrom": 1.845, "formation_energy_ev_per_atom": -3.221, "bulk_modulus_gpa": 118.243, "shear_modulus_gpa": 55.803, "failures": [], "structure_from_the_learned_potential": {"cubic_cell_side_angstrom": 10.315, "positions_angstrom": {"Al": [[10.194, 0.759, 9.0], [10.179, 3.536, 8.321], [2.346, 5.792, 4.197], [7.875, 4.745, 6.215], [9.777, 0.148, 5.93], [1.87, 8.407, 4.051], [4.637, 5.127, 6.712], [1.899, 4.791, 9.646], [0.606, 9.941, 1.625], [10.073, 6.638, 0.748], [8.092, 4.879, 2.861], [1.804, 4.101, 6.35], [9.559, 7.368, 4.657], [7.525, 7.772, 9.572], [6.65, 7.545, 3.289], [2.157, 1.302, 7.294], [3.427, 0.519, 3.173], [6.705, 7.442, 6.372], [4.86, 4.804, 2.805], [6.087, 10.248, 4.7], [4.089, 9.328, 6.11], [9.118, 6.709, 7.76], [2.089, 3.28, 3.118], [4.949, 0.592, 8.304], [4.025, 7.455, 1.804], [0.528, 2.569, 1.009], [1.729, 8.078, 9.988], [7.311, 2.439, 9.724]], "O": [[3.974, 1.601, 9.397], [2.57, 8.477, 5.682], [7.667, 2.919, 6.386], [4.922, 4.23, 4.492], [9.658, 1.35, 4.634], [3.129, 2.079, 3.886], [0.324, 2.998, 2.727], [5.136, 3.274, 1.891], [7.609, 9.079, 0.406], [5.904, 1.76, 4.338], [3.011, 4.769, 2.883], [9.459, 0.199, 2.311], [9.246, 5.745, 1.944], [7.66, 7.868, 7.825], [1.336, 4.207, 4.577], [6.521, 1.449, 8.504], [7.818, 10.309, 5.411], [1.929, 9.84, 2.894], [8.431, 6.695, 5.825], [8.977, 2.361, 9.224], [7.735, 3.193, 2.455], [4.289, 9.982, 4.453], [10.089, 9.08, 4.786], [5.3, 9.525, 9.465], [8.649, 4.496, 4.537], [2.747, 2.589, 6.318], [3.49, 4.134, 10.138], [4.365, 5.809, 8.386], [6.784, 1.344, 0.742], [6.295, 5.693, 6.399], [3.152, 7.317, 3.332], [1.355, 6.329, 10.278], [1.028, 1.967, 8.421], [5.961, 6.967, 9.787], [1.407, 4.626, 7.984], [5.028, 8.101, 7.093], [4.679, 5.877, 1.362], [0.527, 8.295, 1.081], [0.082, 3.254, 6.4], [0.87, 6.88, 4.167], [1.1, 0.121, 6.51], [4.985, 3.401, 6.902], [3.05, 5.444, 5.877], [8.93, 4.933, 7.698], [6.547, 5.779, 3.091], [9.054, 6.894, 9.628], [0.848, 9.41, 8.98], [4.49, 0.729, 1.76], [6.214, 8.287, 4.854], [2.66, 7.77, 8.396], [0.474, 3.875, 10.185], [6.869, 0.005, 2.972], [6.453, 3.977, 9.853], [5.617, 0.357, 6.52], [2.292, 2.402, 1.445], [0.211, 7.502, 7.058], [5.562, 8.322, 2.085], [9.051, 0.431, 7.549], [3.361, 8.191, 0.382], [3.4, 0.004, 7.476], [8.386, 7.967, 3.359], [0.415, 0.903, 0.418]], "Ti": [[3.905, 2.364, 0.64], [5.144, 5.155, 9.976], [9.953, 3.134, 4.629], [8.616, 9.885, 3.623], [4.483, 7.808, 8.849], [1.482, 8.689, 7.276], [4.533, 2.716, 5.31], [6.424, 2.035, 2.513], [6.102, 9.833, 0.918], [7.429, 1.276, 6.902]]}}, "structure_relaxed_by_dft": {"cubic_cell_side_angstrom": 10.319, "positions_angstrom": {"Al": [[10.198, 0.761, 9.007], [10.179, 3.54, 8.324], [2.344, 5.794, 4.197], [7.881, 4.746, 6.22], [9.78, 0.158, 5.929], [1.869, 8.409, 4.056], [4.633, 5.132, 6.727], [1.9, 4.793, 9.639], [0.615, 9.947, 1.624], [10.084, 6.643, 0.747], [8.098, 4.884, 2.864], [1.796, 4.103, 6.348], [9.556, 7.371, 4.655], [7.531, 7.775, 9.584], [6.655, 7.547, 3.291], [2.16, 1.307, 7.297], [3.431, 0.516, 3.177], [6.702, 7.443, 6.379], [4.854, 4.8, 2.799], [6.101, 10.253, 4.711], [4.095, 9.325, 6.109], [9.113, 6.709, 7.762], [2.083, 3.283, 3.113], [4.951, 0.586, 8.307], [4.03, 7.463, 1.808], [0.529, 2.574, 1.006], [1.739, 8.081, 9.988], [7.307, 2.438, 9.736]], "O": [[3.97, 1.594, 9.398], [2.569, 8.489, 5.684], [7.675, 2.916, 6.385], [4.928, 4.227, 4.484], [9.672, 1.35, 4.623], [3.127, 2.081, 3.877], [0.315, 3.01, 2.721], [5.139, 3.271, 1.891], [7.608, 9.087, 0.409], [5.904, 1.76, 4.342], [3.008, 4.772, 2.881], [9.473, 0.195, 2.315], [9.251, 5.749, 1.943], [7.656, 7.869, 7.834], [1.332, 4.21, 4.574], [6.506, 1.466, 8.506], [7.831, 0.015, 5.413], [1.933, 9.841, 2.901], [8.441, 6.697, 5.838], [8.97, 2.354, 9.222], [7.739, 3.197, 2.459], [4.302, 9.988, 4.456], [10.089, 9.083, 4.791], [5.307, 9.522, 9.458], [8.643, 4.498, 4.542], [2.744, 2.595, 6.317], [3.491, 4.133, 10.141], [4.36, 5.815, 8.399], [6.774, 1.343, 0.746], [6.294, 5.69, 6.408], [3.153, 7.32, 3.334], [1.361, 6.333, 10.275], [1.021, 1.968, 8.416], [5.973, 6.964, 9.789], [1.407, 4.63, 7.98], [5.023, 8.091, 7.088], [4.682, 5.884, 1.366], [0.535, 8.299, 1.081], [0.077, 3.26, 6.395], [0.868, 6.883, 4.178], [1.099, 0.127, 6.513], [4.979, 3.401, 6.905], [3.056, 5.438, 5.872], [8.931, 4.931, 7.706], [6.548, 5.781, 3.09], [9.065, 6.904, 9.63], [0.866, 9.423, 8.988], [4.484, 0.719, 1.758], [6.237, 8.295, 4.858], [2.666, 7.789, 8.391], [0.471, 3.877, 10.181], [6.872, 0.007, 2.977], [6.454, 3.975, 9.867], [5.641, 0.325, 6.533], [2.29, 2.413, 1.44], [0.204, 7.513, 7.082], [5.569, 8.323, 2.092], [9.062, 0.422, 7.555], [3.374, 8.184, 0.376], [3.409, 0.019, 7.461], [8.39, 7.969, 3.357], [0.415, 0.908, 0.419]], "Ti": [[3.908, 2.362, 0.638], [5.141, 5.154, 9.992], [9.953, 3.133, 4.626], [8.62, 9.888, 3.623], [4.489, 7.802, 8.853], [1.476, 8.699, 7.278], [4.527, 2.72, 5.309], [6.431, 2.037, 2.521], [6.094, 9.833, 0.92], [7.437, 1.276, 6.924]]}}, "run_times": ["melt and quench on the learned potential PET-MAD-S 1.6 (with VASP's single points, to correct its pressure), 6 runs (97 to 100 atoms): 4,474 to 7,188 s each on 4 vCPUs (AMD EPYC).", "r²SCAN+rVV10 relaxation in VASP, 6 runs (97 to 100 atoms): 449 to 2,304 s each on 16 vCPUs (AMD EPYC, Intel Xeon).", "r²SCAN response to a field in VASP, 4 runs (100 atoms): 576 to 1,204 s each on 16 vCPUs (Intel Xeon).", "r²SCAN+rVV10 force constants in VASP, 4 runs (100 atoms): 437 to 618 s each on 16 vCPUs (AMD EPYC, Intel Xeon).", "r²SCAN+rVV10 elastic constants in VASP, 6 runs (97 to 100 atoms): 636 to 1,525 s each on 16 vCPUs (AMD EPYC, Intel Xeon).", "HSE06 levels in VASP, 4 runs (100 atoms): 108 to 190 s each on 16 vCPUs (AMD EPYC).", "r²SCAN optical spectrum in VASP, 4 runs (100 atoms): 337 to 563 s each on 16 vCPUs (AMD EPYC)."]}